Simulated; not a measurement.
{"formula": "Ag2Zr(SeO3)2F2", "space_group": "Cmce", "property": "doping limits", "method": {"name": "r²SCAN supercells of the charged native defects, at one k-point, corrected for their size, and set against HSE06's band edges", "program": "VASP 6.6.1, with our DFT code for the band edges and the permittivity, and pydefect 0.10.1 for the correction", "known_error": "Where two crystals' limits differed by 0.75 eV or more, the one with the lower value had reached the higher measured carrier density in 26 of 26 p-type pairs, mostly against three oxides, and 36 of 47 n-type ones, and in wide gaps the limits can be too hopeful by 0.7 eV or more."}, "notes": ["A limit is the Fermi level at which the first of these native defects costs nothing, and says nothing of whether a dopant dissolves or is shallow. The growth may be as rich in F as the element is at 0 K, and isn't limited by the hot gas.", "Aligned by the mean electrostatic potential, HSE06's valence-band top lies 0.83 eV below r²SCAN's, and its conduction-band bottom 0.44 eV above r²SCAN's, whose gap is 2.48 eV with the supercell's settings. HSE06 can make a gap this wide too narrow, and both limits too hopeful. In our tests the limits were up to 0.7 eV too hopeful in main-group oxides and nitrides, and the gaps fell shortest in salts, while those of titanates and a tantalate were about right. The chemical potentials are bounded by the crystal's competing phases, calculated in our DFT code with r²SCAN at 0 K, and by O₂ at 1000 K and 1 bar, with free energies from CODATA and the NIST-JANAF tables. Any lower form of its own formula is ignored.", "The remaining notes are on the crystal's structure and ground state.", "r²SCAN puts Cu's and Ag's filled d levels too high, so such a compound's gap is typically 0.8 to 1.5 eV too narrow, and can close."], "values": {"host_band_gap_eV": 3.75, "p_type_limit_above_valence_band_eV": null, "n_type_limit_below_conduction_band_eV": null, "growth_for_these_limits": "the one that needs the least gas"}, "structure": {"cell": {"a": 7.404, "b": 31.432, "c": 6.29}, "sites": [["Ag", "8d", 0.2204, 0, 0], ["Ag", "8e", 0.25, 0.2328, 0.25], ["Zr", "8e", 0.25, 0.1193, 0.25], ["Se", "8f", 0, 0.0756, 0.6623], ["Se", "8f", 0, 0.182, 0.8721], ["O", "8f", 0, 0.0243, 0.7364], ["O", "8f", 0, 0.2353, 0.9161], ["O", "16g", 0.183, 0.0741, 0.491], ["O", "16g", 0.1823, 0.1685, 0.0259], ["F", "8f", 0, 0.0933, 0.1215], ["F", "8f", 0, 0.1453, 0.3869]], "relaxed_in": "r²SCAN", "starting_structure": "a measured one from the Crystallography Open Database"}, "ground_state": {"method": "r²SCAN", "program": "our DFT code", "energy_above_hull_meV_per_atom": 0, "magnetic_order": "none"}, "notes_on_the_results": {"notes": ["The limits are from vacancies of Ag, Zr, Se, O and F; the vacancy of a whole SeO₃ ion; interstitial Ag, Zr, Se, O and F; the antisites F on O, F on Ag, F on Zr, F on Se, O on Ag, O on Zr, O on Se, Ag on F, Ag on O, Zr on F, Zr on O, Zr on Ag, Se on F, Se on O, Se on Ag, Se on Zr, O on F, Ag on Zr and Ag on Se. Of the sites of O, only three were calculated. Net charges are in brackets, with any spin. With its electrons paired, each is taken at its usual charges, or, if it has none, at growing charges of both signs, up to one that is too great for it, and beyond 4 only as far as its ions' full charges lead. Unpaired electrons are tried where one of those states has a level for them. A listed state needn't be the defect's stable one anywhere in the gap, and at a high charge may include carriers that the host traps beside it. No molecular ion was calculated as an interstitial. The supercell has 104 atoms, and its images lie 9.7 Å apart. There, at one mean-value k-point, away from Γ, VASP relaxed 320 defect structures with PBEsol, and then, with r²SCAN, each defect's best at each charge that it held. A relaxation stops, often at its first step in the second functional, once it is predicted to gain under 4 meV more in the first or 8 meV in the second, and that gain is counted. One that runs out of steps may have up to 50 meV left. The size correction (after Kumagai and Oba) uses a static permittivity of 8.8 to 10.7 by axis.", "p-type limit: not settled, since the atoms didn't settle around one form of Se on F (3+) and the whole cell rearranged around interstitial Se (6+), Se on Ag (5+) and one form of Se on Ag (3+), which might pin first. The structures that did settle put it at 0.41 eV or more, counted from the valence-band top into the gap. With the Fermi level at that value, the F vacancy (+) costs nothing. This is with chemical potentials, counted from the elements at 0 K, of −0.18 eV for Ag, −9.65 eV for Zr, −0.04 eV for Se, −1.06 eV for O and −2.64 eV for F, in equilibrium with solid ZrF₄ from the Materials Project, solid Zr(SeO₃)₂ (structure by analogy), solid AgSe₂ (structure by analogy) and solid Ag₂Se from the Materials Project. By these energies the crystal can't form from O₂ at 1000 K and 1 bar (−1.10 eV for O), so the growth that needs the least of that gas is taken, whether or not it is the best. For p-type doping it is usually the worst. The limit depends on how stable solid Zr(SeO₃)₂ and solid AgSe₂ really are, for which only a predicted structure was used.", "In that growth, with the Fermi level at the valence-band top, the formation energies, in the order in which the donors would pin it, are −0.41 eV for the F vacancy (+), −0.39 eV for interstitial Ag (+), −0.31 eV for F on O (+), −0.84 eV for Ag on O (3+), −0.44 eV for Ag on O (2+, spin 1/2), −0.61 eV for Zr on Ag (3+), −0.37 eV for Ag on F (2+), −0.32 eV for the O vacancy (2+), −0.09 eV for the SeO₃ vacancy (2+), −0.06 eV for interstitial Se (2+, spin 1), −0.08 eV for interstitial Se (3+, spin 1/2), 0.12 eV for interstitial Se (4+), 0.22 eV for Se on F (3+), 0.18 eV for Se on F (2+, spin 1/2), 0.30 eV for Se on Ag (3+), 0.50 eV for interstitial Zr (4+), 1.72 eV for Zr on F (5+), 0.37 eV for Ag on O (+), 0.74 eV for Se on O (2+), 0.77 eV for Zr on Ag (2+, spin 1/2), 1.62 eV for Zr on F (4+, spin 1/2), 1.38 eV for interstitial Zr (3+, spin 1/2), 0.48 eV for the O vacancy (+, spin 1/2), 0.61 eV for interstitial Se (+, spin 1/2), 4.06 eV for Zr on O (5+, spin 1/2), 3.52 eV for Zr on O (4+), 2.76 eV for Zr on F (3+), 1.55 eV for Se on F (+), 1.60 eV for interstitial F (+, spin 1), 4.89 eV for Zr on O (3+, spin 1/2), 1.73 eV for Ag on F (+, spin 1/2), 3.77 eV for Zr on F (2+, spin 1/2), 1.99 eV for Se on O (+, spin 1/2), 6.34 eV for F on Se (3+), 2.60 eV for O on Ag (+), 6.03 eV for F on Se (2+, spin 1/2), 6.12 eV for Zr on O (2+), 4.92 eV for Zr on O (+, spin 1/2), 4.98 eV for Zr on F (+) and 6.41 eV for F on Se (+, spin 1). Where a defect costs more at a greater charge, by these energies it never takes that charge with the Fermi level in the gap. For a lower form of Zr on F (3+), a lower form of Zr on O (2+) and a lower form of Zr on O (4+) there is only a rough estimate from PBEsol, by which each would pin the Fermi level later. Around the F vacancy (+), its 2 nearest Zr (at first 2.20 Å away) move about 0.15 Å outwards, its nearest F (at first 2.34 Å away) moves about 0.4 Å inwards, and its 2 nearest O (at first 2.52 Å away) move about 0.1 Å inwards.", "n-type limit: not settled, since a calculation gave no energy for Ag on Zr (3−), which might pin first. The structures that did settle put it at 1.99 eV or more, counted from the conduction-band bottom into the gap. With the Fermi level at that value, the Ag vacancy (−) costs nothing. This is with chemical potentials, counted from the elements at 0 K, of −0.04 eV for Ag, −9.11 eV for Zr, −0.31 eV for Se, −1.06 eV for O and −2.78 eV for F, in equilibrium with solid ZrF₄ from the Materials Project, solid Zr(SeO₃)₂ (structure by analogy), solid Ag₂Se from the Materials Project and solid ZrO₂ from the Materials Project. By these energies the crystal can't form from O₂ at 1000 K and 1 bar (−1.10 eV for O), so the growth that needs the least of that gas is taken, whether or not it is the best. For p-type doping it is usually the worst. The limit depends on how stable solid Zr(SeO₃)₂ really is, for which only a predicted structure was used.", "In that growth, with the Fermi level at the conduction-band bottom, the formation energies, in the order in which the acceptors would pin it, are −1.99 eV for the Ag vacancy (−), −2.80 eV for F on Ag (2−), −1.25 eV for O on F (−), −1.19 eV for interstitial F (−), −3.54 eV for O on Ag (3−), −3.78 eV for the Zr vacancy (4−), −2.58 eV for the Zr vacancy (3−, spin 1/2), −2.55 eV for F on Ag (3−, spin 1/2), −4.09 eV for F on Se (5−), −3.25 eV for F on Ag (4−), −1.44 eV for O on Ag (2−, spin 1/2), −1.35 eV for interstitial O (2−), −1.34 eV for Se on O (2−), −1.78 eV for Ag on Se (3−), −2.30 eV for F on Se (4−, spin 1/2), −1.89 eV for the Se vacancy (4−), −1.38 eV for the Se vacancy (3−, spin 1/2), −0.21 eV for Se on O (−, spin 1/2), −0.34 eV for Ag on Se (2−, spin 1/2), −0.67 eV for O on Se (4−), −0.11 eV for Se on F (3−), 0.17 eV for O on Se (3−, spin 1/2), 0.48 eV for Se on O (4−), 0.55 eV for Se on F (4−, spin 1/2), 0.65 eV for Ag on O (2−, spin 1/2), 1.24 eV for F on Se (3−), 1.33 eV for F on Zr (3−), 0.67 eV for interstitial O (−, spin 1/2), 0.69 eV for O on Ag (−), 0.74 eV for Ag on O (−), 2.09 eV for O on Se (2−), 1.20 eV for Se on F (−), 2.44 eV for Ag on F (2−), 2.82 eV for F on Se (2−, spin 1/2), 3.07 eV for F on Zr (2−, spin 1/2), 3.16 eV for O on Zr (2−), 5.04 eV for Zr on O (2−), 2.96 eV for Ag on F (−, spin 1/2), 3.17 eV for the F vacancy (−), 3.69 eV for O on Se (−, spin 1/2), 4.85 eV for F on Se (−), 5.30 eV for Zr on O (−, spin 1/2) and 6.28 eV for O on Zr (−, spin 1/2). Where a defect costs more at a greater charge, by these energies it never takes that charge with the Fermi level in the gap. For a lower form of the F vacancy (−), a lower form of F on Ag (4−), F on Zr (−), a lower form of F on Zr (3−), F on Zr (5−), F on Zr (4−), a lower form of O on Zr (2−), O on Zr (4−), O on Zr (6−), O on Zr (3−), O on Se (6−), Ag on F (4−), Ag on O (3−), Zr on F (−), Zr on F (3−), Zr on O (4−), a lower form of Se on O (2−), a lower form of Se on O (4−) and Se on O (3−) there is only a rough estimate from PBEsol, by which each would pin the Fermi level later. Around the Ag vacancy (−), its 6 nearest O (at first 2.35 to 2.80 Å away) move about 0.1 Å outwards.", "F on Ag (2+), F on Ag (+), F on Zr (+), O on Ag (3+), O on Ag (2+), O on Zr (2+), O on Zr (+), O on Se (2+), O on Se (+), Ag on F (4+), Ag on F (3+), Zr on O (6+), Se on F (5+), Se on F (4+), Se on O (4+), Se on O (3+), Se on Ag (5+), Se on Ag (2+), Se on Ag (4+), Se on Zr (2+) and Se on Zr (+) are left out, since each doesn't hold that charge here, and takes electrons from the valence band or from distant atoms. Se on F (2−) is left out, since it doesn't hold that charge here, and gives electrons to the conduction band or to distant atoms. Whether a defect holds a charge was tested only in PBEsol or r²SCAN, so a state that is left out might be held with the Fermi level between r²SCAN's band edge and HSE06's. One of the runs for each of F on Zr (5−) and O on Zr (6−) gave no usable energy, so a cheaper form may have been missed. A hole or an electron in a wide orbital that is made of a band's own states is taken to move with that band's edge from r²SCAN to HSE06. The formation energies above include that change, which is 0.83 eV for Zr on O (5+, spin 1/2), 0.83 eV for Se on O (+, spin 1/2), 0.89 eV for the F vacancy (−), 0.83 eV for O on Zr (−, spin 1/2) and 0.44 eV for Se on F (4−, spin 1/2)."]}, "run_times": {"this_property": ["Our DFT code, r²SCAN single point (52 atoms, 12 k-points): 22 s on 4 vCPUs (AMD EPYC).", "Our DFT code, HSE06 single point (52 atoms, 12 k-points): 2.9 min on 32 vCPUs (AMD EPYC).", "Our DFT code, r²SCAN single point with band energies (52 atoms, 32 k-points, bands at 4 k-points): 14 s on 16 vCPUs (AMD EPYC).", "Our DFT code, r²SCAN DFPT Γ-point phonons, permittivity and Born charges with their ground state (52 atoms, 32 k-points, further k-points of its own for the field's response): 7.3 min on 16 vCPUs (AMD EPYC).", "pydefect, finite-size charge corrections, 404 runs: 2 to 4 s each on 4 vCPUs, summing to 17 min.", "Its runs, timed or not, include those on the perfect crystal, and any on an element, but not those behind its hull of competing phases."]}}